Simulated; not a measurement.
{"formula": "Sr3AlHO4", "space_group": "I4/mcm", "property": "electronic permittivity and Born charges", "method": {"name": "HSE06 perturbation theory, with the ions held, on the structure from r²SCAN", "program": "dft", "known_error": "In our tests of HSE06 on 19 crystals without moments, the electronic permittivity was typically 2% from the measured one, and at worst 35% too low, but no tested crystal was molecular or hydrogen-bonded."}, "notes": ["The indices and the reflectance, at normal incidence, hold well below the gap and above the vibrations, and the polarisability is by Clausius and Mossotti's relation. A single permittivity is a mean over directions, and the single index and the reflectance follow from the mean electronic permittivity. The principal indices are listed lowest first, and the birefringence is their spread.", "Tensors have x along a and y in the plane of a and b, and a Born tensor is that of the atom at its site's listed position, with a row for each direction of the field. An element's sites are numbered in the structure's order.", "The structure's stability wasn't tested in HSE06.", "The remaining notes are on the crystal's structure and ground state.", "The gap in r²SCAN is typically 20 to 30% too narrow, by our tests."], "structure": {"cell": {"a": 6.735, "c": 11.178}, "sites": [["Sr", "4a", 0, 0, 0.25], ["Sr", "8h", 0.1681, 0.6681, 0], ["Al", "4b", 0, 0.5, 0.25], ["O", "16l", 0.1428, 0.6428, 0.3518], ["H", "4c", 0, 0, 0]], "relaxed_in": "r²SCAN", "starting_structure": "a calculated one from the Open Quantum Materials Database"}, "values": {"electronic_permittivity": 3.36, "refractive_index": 1.83, "principal_refractive_indices": [1.829, 1.835, 1.835], "birefringence": 0.006, "reflectance_below_the_gap": 0.086, "electronic_polarisability_Å3_per_formula_unit": 13.3, "electronic_permittivity_tensor": [[3.37, 0, 0], [0, 3.37, 0], [0, 0, 3.35]], "born_charges_e": [{"site": "Sr1", "mean": 2.48, "tensor": [[2.53, 0, 0], [0, 2.53, 0], [0, 0, 2.38]]}, {"site": "Sr2", "mean": 2.33, "tensor": [[2.31, 0.28, 0], [0.28, 2.31, 0], [0, 0, 2.37]]}, {"site": "Al", "mean": 2.48, "tensor": [[2.29, 0, 0], [0, 2.29, 0], [0, 0, 2.88]]}, {"site": "O", "mean": -2.17, "tensor": [[-2.12, -0.14, -0.21], [-0.14, -2.12, -0.21], [-0.2, -0.2, -2.27]]}, {"site": "H", "mean": -0.93, "tensor": [[-0.95, 0.02, 0], [-0.02, -0.95, 0], [0, 0, -0.9]]}]}, "ground_state": {"method": "r²SCAN", "program": "dft", "energy_above_hull_meV_per_atom": 0, "magnetic_order": "none"}, "run_times": {"this_property": ["HSE06 single point (18 atoms, 16 k-points): 16 s on 16 vCPUs (Intel Xeon).", "HSE06 DFPT permittivity and Born charges with their ground state (18 atoms, 16 k-points, further k-points of its own for the field's response): 1.7 min on 16 vCPUs (Intel Xeon).", "Together these used 31 vCPU-minutes."]}}